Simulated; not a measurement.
{"formula": "NaAgSe", "space_group": "Pnma", "property": "effective masses", "method": {"name": "r²SCAN without spin–orbit coupling or phonons, as the bare bands' conductivity masses, averaged over each edge's carriers at 300 K", "program": "The DFT code and BoltzTraP2 26.3.1"}, "notes": ["A carrier's mass is the harmonic mean over directions.", "The distance to the next band is the least at one k-point, among the states within 0.1 eV of the edge.", "The remaining notes are on the crystal's structure and ground state.", "r²SCAN puts Cu's and Ag's filled d levels too high, so such a compound's gap is typically 0.6 to 1.1 eV too narrow, and can close."], "caution": "Some of these results are doubtful; see the notes after them.", "values": {"electron_mass_mₑ": 0.12, "electron_masses_by_direction_mₑ": {"along b": 0.1, "along a": 0.11, "along c": 0.16}, "electron_density_of_states_mass_mₑ": 0.11, "effective_density_of_conduction_states_at_300_K_per_cm3": 9.3e+17, "conduction_bottom_at": "Γ", "distance_to_the_next_conduction_band_eV": 1.47, "hole_mass_mₑ": 0.55, "hole_masses_by_direction_mₑ": {"along b": 0.22, "along c": 1.6, "along a": 3.8}, "hole_density_of_states_mass_mₑ": 1.1, "effective_density_of_valence_states_at_300_K_per_cm3": 2.9e+19, "valence_top_at": "Γ", "distance_to_the_next_valence_band_eV": 0.06}, "structure": {"cell": {"a": 7.326, "b": 4.272, "c": 8.177}, "sites": [["Na", "4c", 0.0356, 0.25, 0.175], ["Ag", "4c", 0.1273, 0.25, 0.5559], ["Se", "4c", 0.2526, 0.25, 0.8722]], "relaxed_in": "r²SCAN", "starting_structure": "a calculated one from the Open Quantum Materials Database"}, "ground_state": {"method": "r²SCAN", "program": "dft", "energy_above_hull_meV_per_atom": 0, "magnetic_order": "none"}, "notes_on_the_results": {"notes": ["The gap of these bands, 0.41 eV, is well under HSE06's with spin–orbit coupling, 0.77, so a light band's mass is probably too light."], "on_the_method": {"known_error": "These bands' gap is far from HSE06's, which our tests don't cover, and a light band's mass can then be off by a factor of two or more."}}, "run_times": {"this_property": ["r²SCAN single point with band energies (12 atoms, 90 k-points, bands at 52 k-points): 32 s on 4 vCPUs (Intel Xeon).", "r²SCAN single point with band energies, 5 runs (12 atoms, 90 k-points): from 15 s (bands at 252 k-points) to 24 s (bands at 320 k-points) on 16 vCPUs (Intel Xeon), summing to 99 s.", "BoltzTraP2, band interpolation and Boltzmann transport (12 atoms, 5 bands, 649 irreducible k-points): 14 s on 4 vCPUs (AMD EPYC).", "Together these used 29 vCPU-minutes."]}}